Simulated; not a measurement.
{"formula": "Li2O2", "space_group": "P6_3/mmc", "property": "electronic permittivity and Born charges", "method": {"name": "HSE06 perturbation theory, with the ions held, on the structure from r²SCAN", "program": "dft", "known_error": "In our tests of HSE06 on 19 crystals without moments, the electronic permittivity was typically 2% from the measured one, and at worst 35% too low."}, "notes": ["The indices and the reflectance, at normal incidence, hold well below the gap and above the vibrations, and the polarisability is by Clausius and Mossotti's relation. A single permittivity is a mean over directions, and the single index and the reflectance follow from the mean electronic permittivity. The principal indices are listed lowest first, and the birefringence is their spread.", "Tensors have x along a and y in the plane of a and b, and a Born tensor is that of the atom at its site's listed position, with a row for each direction of the field. An element's sites are numbered in the structure's order.", "The structure's stability wasn't tested in HSE06.", "The remaining notes are on the crystal's structure and ground state.", "The gap in r²SCAN is typically 20 to 30% too narrow, by our tests."], "values": {"electronic_permittivity": 2.73, "refractive_index": 1.65, "principal_refractive_indices": [1.556, 1.556, 1.827], "birefringence": 0.271, "reflectance_below_the_gap": 0.06, "electronic_polarisability_Å3_per_formula_unit": 2.78, "electronic_permittivity_tensor": [[2.42, 0, 0], [0, 2.42, 0], [0, 0, 3.34]], "born_charges_e": [{"site": "Li1", "mean": 1.14, "tensor": [[1.07, 0, 0], [0, 1.07, 0], [0, 0, 1.3]]}, {"site": "Li2", "mean": 0.94, "tensor": [[1.07, 0, 0], [0, 1.07, 0], [0, 0, 0.68]]}, {"site": "O", "mean": -1.04, "tensor": [[-1.07, 0, 0], [0, -1.07, 0], [0, 0, -0.99]]}]}, "structure": {"cell": {"a": 3.112, "c": 7.595}, "sites": [["Li", "2a", 0, 0, 0], ["Li", "2c", "1/3", "2/3", 0.25], ["O", "4f", "1/3", "2/3", 0.6494]], "relaxed_in": "r²SCAN", "starting_structure": "a calculated one from the Materials Project"}, "ground_state": {"method": "r²SCAN", "program": "dft", "energy_above_hull_meV_per_atom": 0, "magnetic_order": "none"}, "run_times": {"this_property": ["HSE06 single point (8 atoms, 108 k-points): 8 s on 16 vCPUs (Intel Xeon).", "HSE06 DFPT permittivity and Born charges with their ground state (8 atoms, 108 k-points, 144-point k-mesh for the field's response in a reduced basis, 32-point k-mesh for the exact exchange in that response): 2.4 min on 16 vCPUs (Intel Xeon).", "Together these used 41 vCPU-minutes."]}}